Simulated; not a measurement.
{"formula": "Cs3Bi2Cl9", "space_group": "P-3m1", "property": "spin–orbit splittings at the band edges", "method": {"name": "r²SCAN with spin–orbit coupling", "program": "dft", "known_error": "In our tests on 11 semiconductors with no atom heavier than tellurium, r²SCAN's split-off energies were typically 5% under the measured ones (in Carrier and Wei, arXiv:cond-mat/0403409), while its gaps are usually too narrow, and its spin splittings have had only one test against measurement (Sakano et al., arXiv:1205.3005)."}, "notes": ["The bands, and so the gap, were made self-consistent with spin–orbit coupling, with no atom moved.", "The crystal has an inversion, which with time reversal keeps every level twofold, so no band's spins are split.", "Coordinates of k are in the reciprocal axes of the conventional cell.", "The remaining notes are on the crystal's structure and ground state.", "Without spin–orbit coupling, the gap in r²SCAN+rVV10 of a compound of Pb, Bi or Po can be far wider than the real one, as it is in PbTe and Bi₂Te₃.", "With spin–orbit coupling a gap in r²SCAN+rVV10 is usually too narrow, so it needn't be nearer the real one than the gap without."], "structure": {"cell": {"a": 7.546, "c": 9.373}, "sites": [["Cs", "1a", 0, 0, 0], ["Cs", "2d", "1/3", "2/3", 0.339], ["Bi", "2d", "1/3", "2/3", 0.8084], ["Cl", "3e", 0.5, 0, 0], ["Cl", "6i", 0.1663, 0.8337, 0.661]], "relaxed_in": "r²SCAN+rVV10", "starting_structure": "a calculated one from the Materials Project"}, "values": {"r²SCAN_gap_without_the_coupling_eV": 3.41, "r²SCAN_gap_with_the_coupling_eV": 2.32, "valence_top_at": "near k = (0.04, 0, 0)", "conduction_bottom_at": "A", "valence_spin_splitting_meV": 0, "valence_spin_splitting_coefficient_α_eV_Å": 0, "conduction_spin_splitting_meV": 0, "conduction_spin_splitting_coefficient_α_eV_Å": 0}, "measured": ["Measured on Cs3Bi2Cl9 (Pnma): optical gap 3.28 eV (spectroscopic ellipsometry).", "Measured on Cs3Bi2Cl9 (Pnma): optical gap 3.28 eV (the energy of the exciton peak, at room temperature, by spectroscopic ellipsometry, on a single crystal).", "Measured on Cs3Bi2Cl9 (Pnma): optical gap 3.02 eV (UV-vis absorption)."], "ground_state": {"method": "r²SCAN+rVV10", "program": "dft", "energy_above_hull_meV_per_atom": 0, "magnetic_order": "none"}, "notes_on_the_results": {"notes": ["Without the coupling, the conduction edge at Γ has three levels within 500 meV. With it, the second pair of levels there lies 1.42 eV higher than the first, and the third 1.65 eV higher. The closest fit to one threefold level has a split-off energy of 1.47 eV. That doesn't count as a value, since levels so far apart may be unrelated, and fit by chance.", "Without the coupling, the valence edge isn't a threefold level that lies clear of the other bands, so it gets no split-off energy.", "The remaining notes are on the crystal's structure and ground state.", "The crystal's relaxation began in space group P321 with 14 atoms in the primitive cell, and ended within 0.03 Å of the higher symmetry of space group P-3m1."]}, "run_times": {"this_property": ["r²SCAN single point, 2 runs (14 atoms): 10 s (18 k-points) and 18 s (100 k-points) on 4 vCPUs (AMD EPYC).", "r²SCAN single point with band energies, 2 runs (14 atoms, 18 k-points): 15 s (bands at 14 k-points) and 24 s (bands at 24 k-points) on 4 vCPUs (AMD EPYC).", "r²SCAN+SOC single point with band energies (14 atoms, 18 k-points, with a search for the band edges over many further k-points): 16 s on 16 vCPUs (AMD EPYC).", "Together these used 8.7 vCPU-minutes."]}}